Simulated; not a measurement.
{"formula": "Ca2PdNbO6", "space_group": "P2_1/m", "property": "electric field gradients and quadrupole couplings", "method": {"name": "r²SCAN", "program": "dft", "known_error": "In our tests on 74 crystals, none a known magnet or with a U, 83 quadrupole couplings lay typically 10% from the measured ones, but small ones can be far off, and in four salts with nearly degenerate d orbitals Fe's Mössbauer splittings were mostly 1.6 to 3 times too large."}, "notes": ["The gradients are for atoms at rest. Vzz is the tensor's principal value of largest size. A coupling is the size of eQVzz/h, for the isotope's tabulated quadrupole moment Q (Stone, IAEA, INDC(NDS)-0833, 2021). A site's number counts its element's sites in the structure's order.", "The gradients are those of the magnetic state, whose order, uneven filling of the orbitals or slight distortion can give a site a gradient or an asymmetry that the structure's symmetry forbids. Where it makes a site's atoms differ, the largest is given. An NQR line leaves out the hyperfine field of that order, which would split it.", "The remaining notes are on the crystal's structure and ground state.", "r²SCAN can choose the wrong magnetic order, or give one to a crystal that really has none."], "caution": "The crystal's structure or ground state is in some doubt; see the notes after the results.", "values": {"sites": {"Ca1": {"Vzz_1e21_V_per_m2": -3.23, "asymmetry": 0.15, "isotope": "43Ca", "quadrupole_coupling_size_MHz": 3.19, "highest_NQR_line_MHz": 0.681}, "Ca2": {"Vzz_1e21_V_per_m2": -1.59, "asymmetry": 0.65, "isotope": "43Ca", "quadrupole_coupling_size_MHz": 1.57, "highest_NQR_line_MHz": 0.322}, "Pd": {"Vzz_1e21_V_per_m2": null}, "Nb": {"Vzz_1e21_V_per_m2": -5.96, "asymmetry": 0.61, "Vzz_axis": "towards a neighbouring O", "isotope": "93Nb", "quadrupole_coupling_size_MHz": 46.2, "highest_NQR_line_MHz": 7.46}, "O1": {"Vzz_1e21_V_per_m2": 1.57, "asymmetry": 0.42, "isotope": "17O", "quadrupole_coupling_size_MHz": 0.972, "highest_NQR_line_MHz": 0.282}, "O2": {"Vzz_1e21_V_per_m2": 13.8, "asymmetry": 0.74, "isotope": "17O", "quadrupole_coupling_size_MHz": 8.57, "highest_NQR_line_MHz": 2.37}, "O3": {"Vzz_1e21_V_per_m2": 4.59, "asymmetry": 0.6, "isotope": "17O", "quadrupole_coupling_size_MHz": 2.84, "highest_NQR_line_MHz": 0.803}, "O4": {"Vzz_1e21_V_per_m2": 8.29, "asymmetry": 0.17, "isotope": "17O", "quadrupole_coupling_size_MHz": 5.13, "highest_NQR_line_MHz": 1.53}}}, "structure": {"cell": {"a": 5.492, "b": 7.67, "c": 5.752, "beta": 93.1}, "sites": [["Ca", "2e", 0.0049, 0.25, 0.4283], ["Ca", "2e", 0.4727, 0.25, 0.9445], ["Pd", "2a", 0, 0, 0], ["Nb", "2d", 0.5, 0, 0.5], ["O", "2e", 0.6001, 0.25, 0.5348], ["O", "2e", 0.883, 0.25, 0.0388], ["O", "4f", 0.2155, 0.0501, 0.6794], ["O", "4f", 0.3079, 0.0526, 0.2059]], "relaxed_in": "r²SCAN", "starting_structure": "a calculated one from the Open Quantum Materials Database"}, "ground_state": {"method": "r²SCAN", "program": "dft", "energy_above_hull_meV_per_atom": 63, "magnetic_order": "antiferromagnetic"}, "notes_on_the_results": {"notes": ["In 10²¹ V/m², Vzz comes out as −6.67 (asymmetry 0.35) at Pd. That isn't given as a value, since it's what is left of large parts that cancel, on which our codes have disagreed.", "By Löwdin's projections, Nb's d orbitals hold 3.11 electrons, and dxy + dx²−y² − (dxz + dyz)/2 − dz² is −0.08, with z along the axis of Vzz. These counts move charge from anions to cations, so they compare only between sites with like neighbours, and to about 0.03 electron. A positive imbalance makes Vzz more positive, but uneven p orbitals, which aren't counted, often outweigh it.", "The remaining notes are on the crystal's structure and ground state.", "Without a U, the gap in r²SCAN of a compound with moments on an open d shell can be several times too narrow."]}, "run_times": {"this_property": ["r²SCAN single point with electric field gradients (40 atoms, 210 k-points, spin-polarised): 2.4 min on 16 vCPUs (AMD EPYC).", "r²SCAN single point (40 atoms, 210 k-points, spin-polarised): 2.8 min on 16 vCPUs (AMD EPYC).", "Together these used 84 vCPU-minutes."]}}